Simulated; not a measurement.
{"formula": "SrBiO3", "space_group": "P2_1/c", "property": "point defect", "of": {"defect": "interstitial H"}, "method": {"name": "r²SCAN supercell at one k-point, searched from several starting structures in PBEsol, corrected for its size, and set against HSE06's band edges", "program": "VASP 6.6.1, with our DFT code for the band edges and the permittivity, and pydefect 0.10.1 for the correction", "known_error": "This sort of defect wasn't checked systematically, but donors' levels deeper than 0.1 eV were 0.4 eV from measured ones on average, and anion vacancies' 0.6 eV; formation energies were 0.5 eV off for Schottky and Frenkel pairs, nearly all in halides, and a like calculation of neutral oxygen vacancies was 0.8 eV off."}, "notes": ["Charges from +1 to −1 were calculated, in a supercell of 80 atoms whose images lie 11.9 Å apart. There, at one mean-value k-point, away from Γ, VASP relaxed twelve defect structures with PBEsol, and then, with r²SCAN, the best at each charge that the defect held. A relaxation stops, often at its first step in the second functional, once it is predicted to gain under 4 meV more in the first or 8 meV in the second, and that gain is counted. One that runs out of steps may have up to 50 meV left. The size correction (after Kumagai and Oba) uses a static permittivity of 26 to 37 by axis.", "Steam and hydrogen's other gaseous compounds are counted only as solids at 0 K, so in a crystal that hydrogen reduces easily the true formation energy is higher.", "Only its likeliest places were calculated, so a lower one may have been missed. Only the nearest neighbours are listed, so longer bonds may be left out.", "The remaining notes are on the crystal's structure and ground state.", "With spin–orbit coupling a gap in r²SCAN is usually too narrow, so it needn't be nearer the real one than the gap without."], "caution": "Some of these results are doubtful; see the notes after them.", "structure": {"cell": {"a": 5.947, "b": 6.128, "c": 10.363, "beta": 124.94}, "sites": [["Sr", "4e", 0.2366, 0.0502, 0.7507], ["Bi", "2a", 0, 0, 0], ["Bi", "2d", 0.5, 0, 0.5], ["O", "4e", 0.1298, 0.2154, 0.4413], ["O", "4e", 0.2345, 0.6932, 0.4476], ["O", "4e", 0.3419, 0.0417, 0.2376]], "relaxed_in": "r²SCAN", "starting_structure": "a measured one from the Crystallography Open Database"}, "values": {"host_band_gap_eV": 1.19, "stable_charges": [1, -1], "further_charges_may_be_stable": true, "transition_levels": [{"charges": "+1/-1", "above_valence_band_eV": 0.85, "below_conduction_band_eV": 0.34}], "formation_energy_with_fermi_level_at_valence_band_top_eV": {"+1": 0.21, "-1": 1.93}, "formation_energy_with_fermi_level_in_mid_gap_eV": 0.81, "growth_for_these_energies": {"chemical_potentials_from_elements_at_0_K_eV": {"H": -1.45}, "in_equilibrium_with": ["solid SrBi₂O₄ from the Materials Project", "solid Sr₂Bi₂O₅ from the Materials Project", "solid Sr(OH)₂ from the Materials Project"]}}, "ground_state": {"method": "r²SCAN", "program": "our DFT code", "energy_above_hull_meV_per_atom": 0, "magnetic_order": "none"}, "notes_on_the_results": {"notes": ["Aligned by the mean electrostatic potential, HSE06's valence-band top lies 0.36 eV below r²SCAN's, and its conduction-band bottom 0.13 eV above r²SCAN's, whose gap is 0.70 eV with the supercell's settings. These values leave out spin–orbit coupling, which narrows the ground state's gap by 0.10 eV. Unless it is said below, a deep level stays put while those edges move, so its depth changes by that edge's shift.", "The level (+1/−1) is where those two charges cross, but the charge 0 may be stable between them, since not every starting structure settled in the search for a distortion that traps its electron. The charge of −1 may not be stable at all, since the state at a charge of 0 may lie lower.", "At a charge of +1, it has 1 O at 1.01 Å. At a charge of −1, it has 1 O at 1.01 Å, and one O atom has moved 0.8 Å towards it.", "By these energies the crystal can't form from O₂ at 1000 K and 1 bar (−1.10 eV for O), so the growth that needs the least of that gas is taken, whether or not it is the best. From H₂ gas at 1000 K and 1 bar, whatever else that would form, H⁺ costs −0.52 eV with the Fermi level at the valence-band top.", "Not every starting structure settled in the search for a distortion that traps an electron at a charge of +1, so a lower state at a charge of 0 may have been missed.", "These further numbers aren't settled. A state at a charge of 0 isn't counted, since a carrier might trap itself more deeply. If it is counted, then by r²SCAN's own states, at +1, 0 and −1, the metastable (+1/0) lies 0.23 eV below the conduction-band bottom.", "H is bonded at −1 as it is at +1, so it isn't a hydride there, and the two electrons are on the host.", "The remaining notes are on the crystal's structure and ground state.", "Learned potentials relaxed some other structures of this formula and put them higher, and DFT didn't calculate them, so one may still be lower.", "At its size, the gap in r²SCAN is typically 20 to 40% too narrow, by our tests, and can be under half the real one."]}, "run_times": {"this_property": ["Our DFT code, r²SCAN single point (20 atoms, 126 k-points): 7 s on 16 vCPUs (AMD EPYC).", "Our DFT code, HSE06 single point with band energies (20 atoms, 60 k-points, bands at 6 k-points): 3.0 min on 16 vCPUs (AMD EPYC).", "Our DFT code, r²SCAN single point with band energies (20 atoms, 75 k-points, bands at 4 k-points): 14 s on 4 vCPUs (AMD EPYC).", "Our DFT code, r²SCAN DFPT Γ-point phonons, permittivity and Born charges with their ground state (20 atoms, 72 k-points, further k-points of its own for the field's response): 92 s on 16 vCPUs (AMD EPYC).", "pydefect, finite-size charge corrections, 12 runs: 3 to 4 s each on 4 vCPUs (AMD EPYC), summing to 38 s.", "Its runs, timed or not, include those on the perfect crystal, and any on an element, but not those behind its hull of competing phases."]}}